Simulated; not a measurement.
{"formula": "Mo2Rh9Zn", "space_group": "P4/mmm", "property": "plasma frequency and Fermi velocity", "method": {"name": "r²SCAN", "program": "The DFT code and BoltzTraP2 26.3.1", "known_error": "In our tests on 28 metals, its plasma frequencies missed the measured ones by 13% in the median and were mostly too high, most of all in the magnets Fe and FeSn, at 1.7 and 2.6 times the measured."}, "notes": ["BoltzTraP2 interpolated the bands from 1944 irreducible k-points. The sums over the Fermi surface are at 300 K, without spin–orbit coupling. The plasma frequency is Drude's, unscreened. All electrons are taken to have one mean free path λ, which isn't calculated. Correlations that make electrons heavier are left out."], "structure": {"cell": {"a": 3.824, "c": 11.438}, "sites": [["Mo", "2g", 0, 0, 0.3259], ["Rh", "1c", 0.5, 0.5, 0], ["Rh", "2e", 0, 0.5, 0.5], ["Rh", "2h", 0.5, 0.5, 0.3358], ["Rh", "4i", 0, 0.5, 0.1701], ["Zn", "1a", 0, 0, 0]], "relaxed_in": "r²SCAN", "starting_structure": "a calculated one from the Alexandria database"}, "values": {"plasma_frequency_eV": 4.91, "rms_fermi_velocity_1e5_m_per_s": 4.31, "resistivity_times_mean_free_path_1e-16_ohm_m2": 9.45, "lowest_plasma_frequency_eV": 3.82, "highest_plasma_frequency_eV": 5.37, "resistivity_times_mean_free_path_along_best_axis_1e-16_ohm_m2": 7.85, "resistivity_times_mean_free_path_along_worst_axis_1e-16_ohm_m2": 15.9}, "ground_state": {"method": "r²SCAN", "program": "dft", "energy_above_hull_meV_per_atom": 11, "magnetic_order": "none"}, "notes_on_the_results": {"notes": ["The plasma frequency is 5.37 eV in the ab plane and 3.82 along c, with a root mean square of 4.91. On their own k-mesh, these sums have 0.69 states per eV and atom at the Fermi level.", "The resistivity times λ is 7.85 × 10⁻¹⁶ Ω m² in the ab plane and 15.9 along c, with a harmonic mean of 9.45."]}, "run_times": {"this_property": ["r²SCAN single point with band energies (12 atoms, 256 k-points, bands at 56 k-points): 18 s on 4 vCPUs (Intel Xeon).", "r²SCAN single point with band energies, 10 runs (12 atoms, 256 k-points): from 9 s (bands at 315 k-points) to 25 s (bands at 320 k-points) on 16 vCPUs, summing to 2.9 min.", "BoltzTraP2, band interpolation and Boltzmann transport, 5 runs (12 atoms, 13 bands): from 4 s (56 irreducible k-points) to 42 s (1,944 irreducible k-points) on 4 vCPUs (AMD EPYC), summing to 67 s.", "Together these used 52 vCPU-minutes."]}}